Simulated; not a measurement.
{"formula": "LaScO3", "space_group": "I4/mcm", "property": "spin–orbit splittings at the band edges", "method": {"name": "r²SCAN with spin–orbit coupling", "program": "dft", "known_error": "In our tests on 11 semiconductors with no atom heavier than tellurium, r²SCAN's split-off energies were typically 5% under the measured ones (in Carrier and Wei, arXiv:cond-mat/0403409), while its gaps are usually too narrow, and its spin splittings have had only one test against measurement (Sakano et al., arXiv:1205.3005)."}, "notes": ["The bands, and so the gap, were made self-consistent with spin–orbit coupling, with no atom moved.", "The crystal has an inversion, which with time reversal keeps every level twofold, so no band's spins are split.", "The remaining notes are on the crystal's structure and ground state.", "The gap in r²SCAN is typically 20 to 30% too narrow, by our tests."], "structure": {"cell": {"a": 5.692, "c": 8.142}, "sites": [["La", "4b", 0, 0.5, 0.25], ["Sc", "4c", 0, 0, 0], ["O", "4a", 0, 0, 0.25], ["O", "8h", 0.1774, 0.6774, 0]], "relaxed_in": "r²SCAN", "starting_structure": "a calculated one from the Alexandria database"}, "values": {"r²SCAN_gap_without_the_coupling_eV": 3.75, "r²SCAN_gap_with_the_coupling_eV": 3.74, "valence_top_at": "Γ", "conduction_bottom_at": "Γ", "valence_split_off_energy_eV": 0.061, "valence_spin_splitting_meV": 0, "valence_spin_splitting_coefficient_α_eV_Å": 0, "conduction_spin_splitting_meV": 0, "conduction_spin_splitting_coefficient_α_eV_Å": 0}, "measured": ["Measured on LaScO3 (Pnma): band gap 6.0 eV (onset of optical conductivity)."], "ground_state": {"method": "r²SCAN", "program": "dft", "energy_above_hull_meV_per_atom": 49, "magnetic_order": "none"}, "notes_on_the_results": {"notes": ["Without the coupling, the valence edge at Γ has three levels within 110 meV. With it, the second pair of levels there lies 102 meV lower than the first, and the third 147 meV lower. That fits one threefold level which the crystal field has split, with a split-off energy of 61 meV, though the levels' orbitals weren't examined.", "Without the coupling, the conduction edge isn't a threefold level that lies clear of the other bands, so it gets no split-off energy.", "The remaining notes are on the crystal's structure and ground state.", "The crystal lies 49 meV per atom above another structure of this formula, a measured one (COD 1532823) in space group Pnma."]}, "run_times": {"this_property": ["r²SCAN+SOC single point with band energies (10 atoms, 75 k-points, with a search for the band edges over many further k-points): 17 s on 16 vCPUs (Intel Xeon)."]}}